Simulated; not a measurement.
{"formula": "Sr2TaN3", "space_group": "Cmc2_1", "property": "point defect", "of": {"defect": "W on Ta's site"}, "method": {"name": "r²SCAN supercell at one k-point, searched from several starting structures in PBEsol, relaxed in VASP, given its energies by single points in our DFT code, corrected for its size, and set against HSE06's band edges", "program": "VASP 6.6.1 for the supercells' structures, with our DFT code for their energies, our DFT code for the band edges and the permittivity, and pydefect 0.10.1 for the correction", "known_error": "Twenty donors' levels were 0.15 eV from measured ones on average, but the seven deeper than 0.1 eV were 0.4 off and the worst 1.4; formation energies were 0.5 eV off for Schottky and Frenkel pairs, nearly all in halides, and a like calculation of neutral oxygen vacancies was 0.8 eV off. All those tests but the oxygen vacancies' had VASP's energies for the supercells, and not our DFT code's. The cells weren't relaxed again in our DFT code, which would usually change the energies only slightly. A capture's relaxation and emission peak are more sensitive to that."}, "notes": ["Charges from +1 to −1 were calculated, in a supercell of 72 atoms whose images lie 11.2 Å apart. There, at one mean-value k-point, away from Γ, VASP relaxed twelve defect structures with PBEsol, and then, with r²SCAN, the best at each charge that the defect held. A relaxation stops, often at its first step in the second functional, once it is predicted to gain under 4 meV more in the first or 8 meV in the second, and that gain is counted. One that runs out of steps may have up to 50 meV left. The size correction (after Kumagai and Oba) uses a static permittivity of 9.3 to 12.9 by axis.", "Where W has a partly filled d or f shell, its levels are less sure, since r²SCAN misplaces such a shell.", "Spin–orbit coupling is left out, though it is strong in the 5d shell of W, so any level or spin that involves that shell is less sure.", "The remaining notes are on the crystal's structure and ground state.", "The gap in r²SCAN is typically 20 to 30% too narrow, by our tests."], "caution": "Some of these results are doubtful; see the notes after them.", "structure": {"cell": {"a": 11.783, "b": 6.869, "c": 5.579}, "sites": [["Sr", "8b", 0.1612, 0.1703, 0], ["Ta", "4a", 0, 0.345, 0.4732], ["N", "4a", 0, 0.3933, 0.1271], ["N", "8b", 0.1366, 0.198, 0.5318]], "relaxed_in": "r²SCAN", "starting_structure": "a guess, made by putting other elements into another crystal's structure, and relaxing or resizing it with learned potentials"}, "values": {"host_band_gap_eV": 3.29, "stable_charges": [1, 0], "further_charges_may_be_stable": true, "transition_levels": [{"charges": "+1/0", "above_valence_band_eV": 2.73, "below_conduction_band_eV": 0.55, "kind": "electron localised at the defect"}], "formation_energy_with_fermi_level_at_valence_band_top_eV": {"+1": -1.89, "0": 0.84, "-1": 4.39}, "formation_energy_with_fermi_level_in_mid_gap_eV": -0.25, "growth_for_these_energies": {"favours_the_defect": "most", "chemical_potentials_from_elements_at_0_K_eV": {"W": 0.0, "Ta": -1.38}, "in_equilibrium_with": ["solid TaN from the Materials Project", "solid Sr₅W₂N₇ (structure by analogy)"]}, "unpaired_electrons": {"+1": 0, "0": 1}, "capture_of_a_carrier": {"charge_before": 0, "captures": "hole", "zero_phonon_line_eV": 2.73, "relaxation_energy_eV": 0.81, "mean_phonon_energy_meV": 68, "huang_rhys_factor": 11.9, "classical_barrier_to_nonradiative_capture_eV": 1.14, "emission_peak_if_radiative_eV": 1.92, "emission_width_at_300_K_eV": 0.6}}, "ground_state": {"method": "r²SCAN", "program": "our DFT code", "energy_above_hull_meV_per_atom": 0, "magnetic_order": "none"}, "notes_on_the_results": {"notes": ["Aligned by the mean electrostatic potential, HSE06's valence-band top lies 0.49 eV below r²SCAN's, and its conduction-band bottom 0.10 eV above r²SCAN's, whose gap is 2.69 eV with the supercell's settings. These values leave out spin–orbit coupling, which hardly changes the ground state's gap. Unless it is said below, a deep level stays put while those edges move, so its depth changes by that edge's shift.", "The formation energies and levels are from single points in our DFT code with r²SCAN, at the same k-point, on the structures that VASP relaxed: the perfect cell's and the defect's at charges of +1, 0 and −1, and also as the trapped electron distorts it. The elements' energies are our DFT code's too, as the chemical potentials are. The structures, the spins, the orbitals that decide which states count and the relaxation that follows a capture are VASP's. So are r²SCAN's own gap and band edges above.", "At the level (+1/0) the electron is localised on a single W (one with 4 N neighbours). Its energy is taken from the orbital that it fills, in the distorted cell with that orbital empty, since r²SCAN would spread it out, and moves with the conduction-band bottom from r²SCAN to HSE06. It isn't known whether the defect can turn negative, since no starting structure put a second electron into the first one's distortion.", "At a charge of +1, it has 4 N at 1.86 to 1.92 Å, where Ta had 4 N at 1.93 to 1.99 Å. At a charge of 0 the defect has the localised electron. 61% of its orbital is on one W, with 9% on one Ta and 6% on one N nearby. The W's 4 bonds to N, of 1.86 to 1.92 Å, lengthen by between 0.00 and 0.10 Å.", "At a charge of 0 the defect can capture a hole from the valence-band top, which frees 2.73 eV. The atoms then move, by 3.0 amu^½ Å in mass-weighted distance, and give 0.81 eV to phonons, so the emission peaks at 1.92 eV. Of that relaxation, 0.19 eV is the correction for the cell's size, mostly for the ions' polarisation beyond it. The motion and its forces are only those within the cell. By the forces that set off that motion, the phonons' mean energy is 68 meV, and so the Huang–Rhys factor is 12. That makes the band 0.55 eV wide at half its height in the cold, and 0.60 eV at 300 K. The two states' parabolas cross 1.1 eV up, which is the classical barrier to capture without light. Any error in HSE06's gap passes into these energies. Stiff modes rule the phonons' mean energy, so the Huang–Rhys factor is a lower bound. This isn't the light of a transition within W's own d or f shells, which wasn't calculated. In our tests in GaN, this method's emission peaks were 0.15 to 0.9 eV too low.", "N₂ is taken as no richer than at 1000 K and 1 bar, and all else is at 0 K. With the Fermi level less than 1.89 eV above the valence-band top its energy is below zero, so it would form until it had pushed the Fermi level back.", "Only the nearest neighbours are listed, so longer bonds may be left out. HSE06 often makes so wide a gap too narrow, by a few tenths of an eV or, in the widest, by over 2 eV, so levels may lie further from one edge or both than is given, and one just inside the true gap may be missed. The edges' error also passes into the formation energies of charged states, and of those with a shallow or localised carrier."]}, "run_times": {"this_property": ["Our DFT code, r²SCAN single point (12 atoms, 48 k-points): 14 s on 4 vCPUs (Intel Xeon).", "Our DFT code, HSE06 single point (12 atoms, 48 k-points): 53 s on 16 vCPUs (Intel Xeon).", "Our DFT code, r²SCAN single point with band energies (12 atoms, 90 k-points, bands at 4 k-points): 20 s on 4 vCPUs (Intel Xeon).", "Our DFT code, r²SCAN DFPT Γ-point phonons, permittivity and Born charges with their ground state (12 atoms, 72 k-points, further k-points of its own for the field's response): 28 s on 16 vCPUs (AMD EPYC).", "pydefect, finite-size charge corrections, 21 runs: 2 to 5 s each on 4 vCPUs (AMD EPYC), summing to 57 s.", "Our DFT code, r²SCAN single point, 5 runs (72 atoms, 1 k-point): from 42 s to 1.7 min (spin-polarised) on 4 vCPUs (Intel Xeon), summing to 6.2 min.", "Our DFT code, r²SCAN single point with band energies (12 atoms, 90 k-points, bands at 16 k-points): 51 s on 4 vCPUs (Intel Xeon).", "Its runs, timed or not, include those on the perfect crystal, and any on an element, but not those behind its hull of competing phases."]}}